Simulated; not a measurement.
{"formula": "InTe2Se", "space_group": "P2_1/m", "property": "optical response and colour of a metal", "method": {"name": "r²SCAN+rVV10", "program": "dft", "known_error": "In our tests on 21 metals, its reflectance near 633 nm missed the measured one by 4 percentage points in the median, but by 19 to 28 in copper, TiN and AuAl₂, and in an earlier test by 38 in VN."}, "notes": ["The spectrum is that of independent particles, without local fields or spin–orbit coupling. The free electrons' damping isn't calculated, but taken as 0.1 eV. The transitions between bands are smeared by 0.1 eV, and their lifetimes, which would smooth peaks and dips, are left out.", "A reflectance is a flat surface's at normal incidence, and the colour is that of its mirror reflection in daylight. They and ε are means over polarisations. The film is free-standing and has that mean ε, and the sunlight is AM1.5G. The sphere is far smaller than the wavelength, and a value for a range is a mean over photon energy.", "Local fields would change ε most for light polarised perpendicular to its layers.", "The lowest plasmon is taken as the first energy at which ε₁ rises through zero with an ε₂ under 2, or under 5 if that zero is sharp. The strongest peak of energy loss can lie far higher. Over 8 eV ε₁ often grazes zero, so the plasmon can be many eV wide, and another zero could have counted. Its energy hasn't been tested against measurement."], "values": {"unscreened_plasma_energy_of_free_electrons_eV": 6.32, "least_unscreened_plasma_energy_over_polarisations_eV": 0.3, "polarisation_of_plasmon_and_onset": "in the direction in which the crystal conducts best", "lowest_plasmon_eV": 15.84, "interband_onset_eV": null, "reflectance_percent": {"450 nm": 56, "550 nm": 66, "633 nm": 71, "650 nm": 71}, "permittivity_at_633_nm": {"ε1": -8.7, "ε2": 19}, "interband_ε2": {"0.5 eV": 15, "0.75 eV": 10, "1 eV": 7.3, "1.25 eV": 11, "1.5 eV": 14, "2 eV": 17, "3 eV": 5.7, "5 eV": 5.3}, "plasmonic_quality_−ε1/ε2_at_633_nm": 0.46, "colour_CIELAB": {"L*": 85, "a*": 2, "b*": 9, "C*": 9}, "sunlight_absorbed_by_an_opaque_piece_percent": 31, "daylight_through_a_10_nm_film_percent": 30, "width_of_hyperbolic_range_eV": 1.3, "absorption_of_a_small_sphere_in_water_um2_per_um3": {"400 to 700 nm": 29, "700 to 1350 nm": 2.6}, "mean_interband_ε2_from_800_to_2500_nm": 11}, "structure": {"cell": {"a": 4.406, "b": 4.289, "c": 12.587, "beta": 90.52}, "sites": [["In", "2e", 0.1025, 0.25, 0.117], ["Te", "2e", 0.2194, 0.25, 0.3411], ["Te", "2e", 0.2811, 0.25, 0.6391], ["Se", "2e", 0.2726, 0.25, 0.915]], "relaxed_in": "r²SCAN+rVV10", "starting_structure": "a calculated one from the Alexandria database"}, "ground_state": {"method": "r²SCAN+rVV10", "program": "dft", "energy_above_hull_meV_per_atom": 85, "magnetic_order": "none"}, "notes_on_the_results": {"notes": ["The free electrons' plasma energy is 6.32 eV (7.9 along a, 7.6 along b and 0.3 along c). The plasmon is given for light polarised in the direction in which the crystal conducts best. That polarisation's ε₁ first rises through zero at 3.67 eV, but with an ε₂ of 5.1 that is too damped to count as a plasmon. The lowest zero that is sharp, or has little loss, is the plasmon at 15.84 eV.", "Up to 8 eV, the mean ε₂ of the transitions between bands has 5 peaks, of which the lowest in energy and the most prominent are 16 at 0.6 eV, 22 at 1.8 eV, 6.8 at 4.0 eV and 6.0 at 6.9 eV. For light polarised in the direction in which the crystal conducts best, the ε₂ of the transitions between bands is already over 1 at 0.3 eV, the lowest energy that is looked at, so no onset is given. A clear window, in which it stays under 1 just above the plasmon, is looked for only where the plasmon lies under 5 eV.", "At 633 nm, by axis, ε is −14 + 8.1i nearly perpendicular to the bc plane, −9.9 + 8.4i along b and −2.4 + 40i at 3° from c. Depending on the polarisation, the reflectance runs from 65 to 78%, a contrast of 13 points.", "Between 0.5 and 5 eV, a small sphere of it in water absorbs with its most prominent peak at 3.17 eV, where its cross-section for each volume is 62 μm² per μm³ and ε is −3.6 + 4.4i for the polarisation that absorbs most. The sphere's plasmon needs ε₁ near −3.5 and a small ε₂.", "From 0.3 eV, the lowest energy that is looked at, to 1.60 eV the crystal is hyperbolic: ε₁ is negative for one polarisation and positive for another, and in both larger in size than ε₂. The loss matters least at 0.84 eV, where ε is −83 + 18i along a and 28 + 1.1i along c. Its upper end is set by the positive ε₁, and just beyond it ε is 38 + 40i along c."]}, "run_times": {"this_property": ["r²SCAN+rVV10 single point with independent-particle optics (8 atoms, 240 k-points, 65 empty bands): 14 min on 16 vCPUs (AMD EPYC)."]}}